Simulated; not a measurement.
{"formula": "FeTa3S6", "space_group": "P6_322", "property": "surface energy and work function", "of": {"face": "(1 0 -1 0)", "terminations": ["Ta2S4, with FeTa2S4 at 1.66 Å beneath it as cut", "FeTa2S4, with FeTa2S4 at 1.68 Å beneath it as cut"]}, "method": {"name": "r²SCAN on a slab", "program": "dft", "known_error": "In our r²SCAN tests on four faces of Fe and Ni, work functions were 0.25 to 1.0 eV too low, and Fe's mean surface energy matched measurement; other magnets' are untested."}, "notes": ["The slab was started in the crystal's magnetic order, and no other was tried at the face.", "The surface stress is rough: in our test on one face of a metal, it went from 0.8 to 1.9 N/m with the mesh and the thickness.", "The moments are sizes, for each element's outermost atoms, however deep those lie. Each is within a sphere whose radius is about 0.4 of its atom's shortest bond, so a change in that bond at the face changes the value by that alone.", "The cut breaks 11.3 Ta–S (2.46 to 2.50 Å), 11.3 Ta–Ta (3.33 Å) and 2.8 Fe–S (2.45 Å) bonds per nm², for the two new faces together.", "The slab's two sides differ, so its energy and stress are their means, and any pair of numbers is in the order of the terminations.", "The slab is bare and stoichiometric. A learned potential (PET-OMat) chose its cut and starting positions, from which r²SCAN relaxed it, with its middle held. A reconstruction may have been missed, and no other thickness was tried.", "The values leave out spin–orbit coupling.", "The remaining notes are on the crystal's structure and ground state.", "Without a U, r²SCAN can turn an insulating sulfide or selenide with moments into a metal, as r²SCAN did GaV₄S₈ in our tests, though most such metals had no gap in HSE06 either.", "r²SCAN can give a metal moments that are too large, or that the real one lacks, and can choose the wrong order."], "caution": "The crystal's structure or ground state is in some doubt; see the notes after the results.", "values": {"mean_surface_energy_J_per_m2": 1.45, "work_function_eV": [4.38, 4.43], "mean_tensile_surface_stress_averaged_over_directions_N_per_m": -0.2, "outer_atoms_move_out_from_slab_middle_A": [{"S": 0.05, "Ta": -0.31}, {"S": {"least": 0.08, "greatest": 0.27}, "Fe": -0.34, "Ta": -0.35}], "moment_within_spheres_of_topmost_atoms_μB": [{"Fe": 3.17}, {"Fe": 2.9}], "their_moment_within_spheres_in_the_crystal_μB": [{"Fe": 3.22}, {"Fe": 3.22}]}, "structure": {"cell": {"a": 5.769, "c": 12.318}, "sites": [["Fe", "2c", "1/3", "2/3", 0.25], ["Ta", "2a", 0, 0, 0], ["Ta", "4f", "1/3", "2/3", 0.5018], ["S", "12i", 0, 0.3324, 0.3732]], "relaxed_in": "r²SCAN", "starting_structure": "a calculated one from the Materials Project", "slab": {"atoms": 80, "thickness_A": 20.0, "surface_cell": {"a": 5.76, "b": 12.32, "gamma": 90.0}}}, "ground_state": {"method": "r²SCAN", "program": "dft", "energy_above_hull_meV_per_atom": 0, "magnetic_order": "antiferromagnetic"}, "notes_on_the_results": {"notes": ["Another cut of this face gives 1.43 J/m².", "The remaining notes are on the crystal's structure and ground state.", "A non-collinear magnetic order, of which none was calculated, is likely to be lower.", "In its magnetic order, a distortion shifts atoms by up to 0.01 Å, which is averaged out in the structure that is given."]}, "run_times": {"this_property": ["The learned potential PET-OMat, first guess at the structure, which DFT may not use (40 atoms): 13 s on 4 vCPUs (AMD EPYC).", "The learned potential PET-OMat, screening and relaxations of candidate slabs, 5 runs: from 8 s (at most 96 atoms) to 3.7 min (at most 96 atoms, 5 faces) on 16 vCPUs, summing to 9.5 min.", "r²SCAN relaxation in a fixed cell, 4 runs (spin-polarised, cell with vacuum): from 3.0 min (40 atoms, 28 k-points, 4 steps) to 8.5 min (80 atoms, 21 k-points, 6 steps) on 16 vCPUs (AMD EPYC), summing to 23 min.", "r²SCAN relaxation in a fixed cell, 2 runs (120 atoms, 12 k-points, spin-polarised, cell with vacuum): 9.7 min (7 steps) and 30 min (14 steps) on 32 vCPUs (AMD EPYC).", "r²SCAN single point, 5 runs (spin-polarised): from 3.4 min (40 atoms, 350 k-points) to 10 min (40 atoms, 60 k-points, cell with vacuum) on 16 vCPUs (AMD EPYC), summing to 34 min.", "r²SCAN single point, 4 runs (spin-polarised): from 5.9 min (40 atoms, 300 k-points) to 17 min (120 atoms, 20 k-points, cell with vacuum) on 32 vCPUs (AMD EPYC), summing to 50 min.", "Together these used 66 vCPU-hours.", "These runs were for 6 cuts of its faces together."]}}